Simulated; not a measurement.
{"formula": "CuMnSnS4", "space_group": "Imma", "property": "lattice thermal conductivity", "of": {"temperature_K": 300}, "method": {"name": "the phonons' Boltzmann equation with three-phonon, four-phonon and isotope scattering but none by electrons or spins, and wave-like tunnelling between branches, on forces from r²SCAN", "program": "The DFT code, phono3py 4.13 and FourPhonon 1.3, with our own scripts for the force constants", "known_error": "In our test on six metals, against the lattice's part in published calculations that have the electrons' scattering, three came within 15% and three were about 2 to 4 times too high, and four carbides and nitrides that we checked for their high values were 4 to 9 times too high."}, "notes": ["The crystal is taken as perfectly ordered, and any mixing of its elements on one kind of site, as in a solid solution, would usually lower the conductivity, and greatly if their masses differ widely.", "The conductivity is a mean over directions, for the perfect lattice as it is at 0 K, whether or not that survives to this temperature.", "The force constants were fitted to the forces in 100 randomly displaced supercells, without the long-range forces of Born charges, which need a gap.", "The forces are those of the ferromagnetic state that was calculated, at 0 K. Heat that the spins carry is left out, and so is their scattering of phonons. That scattering would lower the lattice's part, above all where the spins are disordered.", "In r²SCAN the crystal has no gap, or one of under 0.1 eV. Heat that electrons carry, which is most of a good metal's, is left out, and so is their scattering of phonons. In our test, InAs, InSb and black phosphorus, whose calculated gaps are under 0.1 eV, came within 13% of their measured conductivities. Cu, TiC and θ-TaN came within 15% of the lattice's part in published calculations that have that scattering, but W was 4 times as high. Al was about 2 to 3.5 times as high as published even without it. TiN, HfN, TaC and NbC, which were checked for their high values, were 4 to 9 times as high as published lattice parts.", "The strongest bonds set the cubic forces' share, which says little of a loosely held atom.", "The carriers' medians are weighted by the heat that each mode carries, and that of the free path needn't be the product of the other two. These medians follow whichever modes still carry the heat, so more scattering can raise them.", "Branches are counted from the lowest at each wavevector.", "The phonons' mesh has 630 wavevectors, and a listed mode's share of the heat is that of all its equivalent wavevectors together. The modes nearest Γ also stand for the longer waves that the mesh misses, so their shares, and those of the lowest frequencies, depend on the mesh.", "Tunnelling between branches is in the conductivity, and is left out of the shares of the heat and of the medians.", "An element's sites are numbered in the order in which the structure lists them.", "The heat capacity and the diffusivity too are the vibrations' alone.", "The supercells' electrons are smeared by 0.2 eV, which weakens any anomaly that comes from the Fermi surface.", "Wavevectors q are in the reciprocal axes of the conventional cell.", "The values leave out spin–orbit coupling.", "The remaining notes are on the crystal's structure and ground state.", "Without a U, r²SCAN can turn an insulating sulfide or selenide with moments into a metal, as r²SCAN did GaV₄S₈ in our tests, though most such metals had no gap in HSE06 either.", "r²SCAN can give a metal moments that are too large, or that the real one lacks, and can choose the wrong order."], "caution": "Some of these results are doubtful; see the notes after them.", "structure": {"cell": {"a": 7.166, "b": 7.311, "c": 10.295}, "sites": [["Cu", "4e", 0, 0.25, 0.6369], ["Mn", "4c", 0.25, 0.25, 0.25], ["Sn", "4a", 0, 0, 0], ["S", "8h", 0, 0.0164, 0.248], ["S", "8i", 0.2494, 0.25, 0.4942]], "relaxed_in": "r²SCAN", "starting_structure": "a calculated one from the Alexandria database"}, "values": {"conductivity_W_per_m_K": 5.4, "conductivity_by_axis_W_per_m_K": {"a": 4.9, "b": 6.1, "c": 5.0}, "isotopically_pure_conductivity_W_per_m_K": 5.4, "conductivity_in_100_nm_grains_W_per_m_K": 2.8, "conductivity_by_axis_within_one_100_nm_grain_W_per_m_K": {"a": 2.6, "b": 3.2, "c": 2.6}, "frequency_below_which_heat_is_carried_in_100_nm_grains_cm-1": {"50%": 55, "90%": 152}, "percent_of_heat_by_the_lowest_three_branches_in_100_nm_grains": 73, "lattice_thermal_diffusivity_mm2_per_s": 2.7, "isochoric_heat_capacity_MJ_per_m3_K": 1.97, "heat_carriers": {"median_free_path_nm": 91, "median_speed_km_per_s": 2.9, "median_lifetime_ps": 28, "percent_of_heat_capacity_that_carries_half_the_heat": 0.36}, "frequency_below_which_heat_is_carried_cm-1": {"50%": 41, "90%": 96}, "percent_of_heat_by_frequency_cm-1": {"0 to 20": 5, "20 to 40": 42, "40 to 60": 30, "60 to 80": 10, "80 to 100": 3, "100 to 120": 2, "120 to 140": 2, "140 to 160": 1, "over 160": 5}, "percent_of_heat_by_branch": {"1": 23, "2": 42, "3": 21, "4": 2, "5": 2, "6": 1, "7 to 42": 10}, "modes_that_carry_the_most_heat": [{"branch": 2, "at": "q = (0, 1/7, 0)", "equivalent_wavevectors": 2, "frequency_cm-1": 21, "speed_km_per_s": 3.2, "lifetime_ps": 250, "percent_of_heat": 5.1}, {"branch": 2, "at": "q = (0, 0, 1/5)", "equivalent_wavevectors": 2, "frequency_cm-1": 21, "speed_km_per_s": 3.1, "lifetime_ps": 240, "percent_of_heat": 4.6}, {"branch": 2, "at": "q = (1/9, 1/7, 0)", "equivalent_wavevectors": 4, "frequency_cm-1": 27, "speed_km_per_s": 3.0, "lifetime_ps": 110, "percent_of_heat": 3.2}, {"branch": 3, "at": "q = (1/9, 0, 0)", "equivalent_wavevectors": 2, "frequency_cm-1": 27, "speed_km_per_s": 5.1, "lifetime_ps": 85, "percent_of_heat": 3.1}, {"branch": 3, "at": "q = (0, 1/7, 0)", "equivalent_wavevectors": 2, "frequency_cm-1": 37, "speed_km_per_s": 5.5, "lifetime_ps": 50, "percent_of_heat": 3.0}, {"branch": 1, "at": "q = (1/9, 1/7, 0)", "equivalent_wavevectors": 4, "frequency_cm-1": 26, "speed_km_per_s": 3.3, "lifetime_ps": 90, "percent_of_heat": 2.9}, {"branch": 2, "at": "q = (1/9, 1/7, 1/5)", "equivalent_wavevectors": 8, "frequency_cm-1": 33, "speed_km_per_s": 3.1, "lifetime_ps": 54, "percent_of_heat": 2.9}, {"branch": 2, "at": "q = (1/9, 0, 0)", "equivalent_wavevectors": 2, "frequency_cm-1": 17, "speed_km_per_s": 3.2, "lifetime_ps": 190, "percent_of_heat": 2.8}], "heat_capacity_weighted_anharmonic_linewidth_percent_of_frequency": 2.7, "cubic_forces_at_classical_thermal_displacements_percent_of_harmonic": 20, "four_phonon_percent_of_heat_carrying_phonons_scattering": 7, "tunnelling_percent_of_conductivity": 5}, "ground_state": {"method": "r²SCAN", "program": "dft", "energy_above_hull_meV_per_atom": 3, "magnetic_order": "ferromagnetic"}, "notes_on_the_results": {"notes": ["Its phonons live so long that scattering by electrons, which is left out, may well dominate. So the conductivity may be several times too high, and fall too fast with temperature.", "The conductivity would be 8% higher without four-phonon scattering, and unchanged in the relaxation-time approximation.", "Our own correction for the longest sound waves, which phono3py's mesh samples poorly, gives 17% of the conductivity.", "The grains' walls are taken to scatter every phonon. The conductivity in grains includes 0.27 W/(m K) of tunnelling, which was calculated again with the walls' scattering added to the modes' widths. The values by axis within one grain include tunnelling.", "Tunnelling isn't calculated again for the mean values without four-phonon scattering and with one isotope of each element, but is held at 0.27 W/(m K).", "By the fitted force constants, the lowest optical mode at Γ is 72 cm⁻¹, with 69% of its kinetic energy on Sn, 17% on S (16% on S1) and 14% on Mn; and the lowest mode of the waves that double the cell, at q = (1/2, 0, 1/2), is 48 cm⁻¹, with 50% of its kinetic energy on Sn, 27% on S (14% on S1 and 13% on S2) and 16% on Cu. A mode can be low because its atoms are heavy, so these shares needn't show which atom is held most loosely.", "A separate calculation of its harmonic spectrum, by frozen waves, found no imaginary mode at its own wavevectors."]}, "run_times": {"this_property": ["Drawing of randomly displaced supercells: 2 s on 4 vCPUs (AMD EPYC).", "r²SCAN single point, 104 runs (spin-polarised): from 24 s (42 atoms, 24 k-points) to 3.5 min (70 atoms, 50 k-points) on 16 vCPUs, summing to 1.9 h.", "phono3py and FourPhonon, phonon Boltzmann transport with three-phonon scattering and randomly sampled four-phonon processes, after a fit of force constants to given forces (14 atoms, 630 three-phonon q-points): 5.4 min on 16 vCPUs (AMD EPYC).", "Together these used 32 vCPU-hours."]}}